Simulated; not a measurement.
{"property": "migration barrier of a dopant or an impurity", "host": "LiTaO3", "host_structure": "rhombohedral", "guest": "Ga", "defect": "interstitial Ga", "charge": 3, "unpaired_electrons": 0, "choice_of_charge": "A rough first look in r²SCAN tried the charges +3 and +1. This one was taken as the lowest of those over part of the gap. It needn't be the stable one at a given Fermi level.", "definition": "The highest point of the lowest path that was found on which the guest can travel without end in at least one direction, counted from the defect's lowest form (a form is a relaxed local minimum), at a fixed charge and spin. As for diffusion in equilibrium, the path needn't pass through that form, though a guest that starts there has to get out of it first. The guest may take a host atom's site while that atom stays beside it (within 3.3 Å for the lowest form, unless the path has a lower one, and about 4.7 Å on the way, or 0.3 Å more in the larger cell). It leaves out the energy to form the defect, and any trapping at others.", "method": "Plane-wave PAW DFT in our DFT code, on the host's r²SCAN lattice, with the supercell fixed and all atoms free. Forms were relaxed from many starts and joined by climbing-image elastic bands, in r²SCAN at 420 eV, in 80 sites with one mean-value k-point. The search then went on from its low forms and hops in 250 sites with the Γ point. In all it took 110 relaxations and 80 bands in r²SCAN. r²SCAN's barrier is from single points on the deciding structures, at 520 eV with one mean-value k-point. HSE06's adds to each of those the change from r²SCAN to HSE06 in the 80-site cell, where both relaxed the forms and the bands. HSE06 had no search of its own. The barrier has no spin polarisation. Single points at 420 eV, with the searches' k-points, then tested the lowest form and the highest saddle against r²SCAN's triplet and, if that lay under 2.5 eV above, against a start with opposite spins. Warnings about magnetism can come from those. A charged cell has a uniform background, and no correction, which would nearly cancel in a barrier. There is no zero-point, thermal, spin–orbit or added dispersion term.", "known_errors": "Against measured barriers of interstitials, r²SCAN missed 13 in covalent semiconductors, mostly silicon, by 0.11 eV on average (at worst 0.75 too low); 5 of H, Li and He in TiO₂, SnO₂ and In₂O₃ by 0.42 eV on average (at worst 1.15 too low); and 10 loosely measured ones, most in nitrides, by 0.43 eV on average (at worst 1.15 too low). HSE06 did about as well. None was of a halogen or in HfO₂, ZrO₂ or Al₂O₃, and a measured barrier can include trapping or be along a harder direction. The search can miss a lower form or path. A second one, with other random starts and twice the effort, moved 3 of 97 barriers by over 0.1 eV. VASP, on the same structures, came within 0.02 eV of 18 r²SCAN barriers of closed-shell defects in hosts with a gap, on average, and 0.11 at worst.", "migration_barrier_eV": {"r2SCAN": 2.52, "HSE06": 2.49}, "r2SCAN_barrier_is_for_travel": "within the (0 0 1) plane", "directions": {"about": "These are r²SCAN's as relaxed, and those by extent count from form A. Directions and planes are in the conventional cell, and stand for their equivalents, which together may span more dimensions than one path does. All but the lowest had a lighter search, and so are upper bounds.", "r2SCAN_barriers_by_extent_of_travel_eV": {"within the (0 0 1) plane": 2.52, "in all three dimensions": 2.6}}, "path": {"about": "Structures and energies here are r²SCAN's as relaxed, before the final single points, and energies count from form A. A letter stands for all of a form's copies by symmetry, and a hop may be taken either way. Up to five of the lowest forms are listed, with those on the path. Other atoms than those named may lie well off their sites.", "forms": {"A": {"r2SCAN_energy_eV": 0.0, "is": "Ga on a site of Li, with a displaced Li atom 3.0 Å from it. Nearest to the guest are 6 O at 1.93 to 2.13 Å."}, "B": {"r2SCAN_energy_eV": 0.46, "is": "Ga between the sites, with a displaced Li atom 3.5 Å from it. Nearest to the guest are 3 O at 1.89 to 1.90 Å and 3 O at 2.14 to 2.23 Å."}, "C": {"r2SCAN_energy_eV": 0.65, "is": "Ga 0.4 Å from a site of Li, with a displaced Li atom 2.2 Å from it. Nearest to the guest are 6 O at 1.97 to 1.99 Å and 1 Li at 2.20 Å."}, "D": {"r2SCAN_energy_eV": 0.74, "is": "Ga between the sites. Nearest to the guest are 6 O at 1.96 to 2.00 Å and 1 Li at 2.24 Å."}, "E": {"r2SCAN_energy_eV": 1.42, "is": "Ga 0.3 Å from a site of Ta, with a displaced Li atom 2.4 Å from it, and a host atom on another element's site. Nearest to the guest are 6 O at 1.87 to 2.25 Å."}, "F": {"r2SCAN_energy_eV": 2.77, "is": "Ga on a site of Ta, with a displaced Ta atom 3.1 Å from it. Nearest to the guest are 5 O at 1.83 to 2.19 Å."}}, "hops": [{"hop": 1, "between": ["B", "A"], "largest_moves": "Ga by 1.4 Å", "r2SCAN_energies_along_it_eV": [0.46, 0.6, 0.48, 0.14, 0.0]}, {"hop": 2, "between": ["D", "B"], "largest_moves": "Li by 2.9 Å", "r2SCAN_energies_along_it_eV": [0.74, 0.99, 1.25, 1.13, 0.83, 0.58, 0.46]}, {"hop": 3, "between": ["D", "C"], "largest_moves": "Ga by 3.0 Å and Li by 1.7 Å", "r2SCAN_energies_along_it_eV": [0.74, 0.85, 1.33, 2.0, 2.52, 2.11, 1.61, 1.02, 0.65], "is_the_highest": true}], "a_sequence_of_hops_that_repeats": [1, 2, 3, 3, 2, 1], "at_the_highest_saddle": "Nearest to the guest are 2 O at 1.77 Å and 2 O at 1.99 to 2.05 Å."}, "r2SCAN_as_relaxed_by_sites_in_the_supercell_eV": {"80": 2.5, "250": 2.52, "80, for the larger cell's form and saddle": 2.5}, "structures": {"about": "The cells are the host's r²SCAN ones. The atoms are those within 4.5 Å of the guest, in Å from it, as r²SCAN relaxed them. The saddle needn't lie beside the lowest form.", "space_group": "R3c (161)", "conventional_cell_ang": [[5.137, 0.0, 0.0], [-2.568, 4.449, 0.0], [0.0, 0.0, 13.802]], "supercell_ang": [[0.0, 0.0, -13.802], [0.0, 14.829, 4.601], [12.842, 7.414, -4.601]], "lowest_form": ["Ga 0.00 0.00 0.00", "O -0.87 1.55 0.74", "O 1.79 0.00 0.73", "O -0.86 -1.57 0.72", "O 0.63 1.37 -1.45", "O -1.49 -0.15 -1.45", "O 0.88 -1.29 -1.46", "Ta 0.01 0.00 -2.96", "Li 0.03 -2.97 -0.60", "Ta -2.63 -1.53 -0.58", "Ta 0.00 3.05 -0.59", "Ta 2.67 -1.51 -0.58", "O 1.61 -2.74 0.74", "O -3.18 -0.06 0.75", "O 1.57 2.82 0.75", "Ta -2.60 1.48 1.74", "O -1.63 0.21 3.06", "Ta 2.59 1.54 1.73", "O 1.01 1.33 3.06", "O 0.69 -1.51 3.09", "Ta 0.06 -3.00 1.92", "Li -2.56 1.48 -2.18", "Li 2.58 1.49 -2.19", "O -1.80 -2.98 -1.54", "Li -2.58 -1.46 2.44", "Li 0.02 2.98 2.44", "Li 2.61 -1.47 2.45", "O -1.63 3.17 -1.55", "O 3.57 -0.15 -1.55", "Li -0.02 -2.98 -2.66", "Ta 0.00 0.04 4.03", "O 1.66 0.20 -3.83", "O -0.98 1.33 -3.84", "O -0.63 -1.52 -3.87", "O -3.43 -2.75 0.76", "O 4.10 -1.61 0.78", "O -0.64 4.37 0.77", "O -0.60 -4.39 0.71"], "highest_saddle": ["Ga 0.00 0.00 0.00", "O 0.46 -1.04 -1.35", "O -0.44 0.99 1.40", "O -1.63 0.60 -0.97", "O 1.67 -0.63 1.00", "O 0.38 2.30 -1.02", "Li -1.47 -0.83 1.95", "O -0.31 -2.31 1.12", "Li 1.47 0.78 -2.05", "Ta -1.35 2.42 -0.10", "Ta 1.41 -2.45 -0.13", "Ta 1.43 0.84 2.39", "Ta -1.32 -0.80 -2.56", "O -2.20 -2.04 -1.20", "O 2.30 2.06 1.24", "O 3.22 0.66 -1.11", "O -0.30 0.55 -3.46", "O -3.22 -0.79 1.21", "O 0.37 -0.54 3.51", "O -2.89 2.07 1.13", "O 2.98 -2.08 -1.09", "Li -1.27 2.20 2.94", "O -0.62 3.67 1.20", "Li 1.33 3.68 0.55", "Li 3.86 -0.72 0.47", "Li 1.28 -2.25 2.99", "O 0.62 -3.82 -1.13", "O 2.24 -0.53 -3.44", "O -2.25 0.51 3.44", "O -0.63 -2.29 -3.47", "O 0.64 2.19 3.54", "O 2.21 -3.52 1.23", "Li -1.28 -3.74 -1.80", "Li -3.92 0.75 -1.82", "Ta -3.80 -2.22 -0.19", "O -2.27 3.59 -1.17", "O 1.91 2.14 -3.41", "Ta 3.87 2.20 -0.17", "Ta -1.26 -3.71 2.12", "O -1.86 -2.20 3.40"]}, "warnings_in_any_run_including_those_set_aside": {"cutoff_below_recommended": "The cutoff of 420 eV is below the recommended 500 eV.", "changed_orbitals": "An atom's p, d or f electrons moved to other orbitals or atoms between two SCF runs.", "neb_end_point": "The last end point is at least 0.733 eV higher than another geometry on the same side of the energy maximum, so the barrier from this end point is underestimated.", "barrier_in_doubt": "The path is highest at an end point, so it has no barrier, to the accuracy of force_tolerance.", "lost_moment": "An atom or the cell lost its initial magnetic moment."}, "run_times": ["a first look at one charge, with several r²SCAN relaxations side by side, in our DFT code (81 atoms): 163 s on 16 vCPUs (AMD EPYC).", "a stretch of the search, which is many r²SCAN relaxations and elastic bands, in our DFT code, 2 runs (81 to 251 atoms): 5,278 to 6,318 s each on 16 vCPUs (AMD EPYC).", "r²SCAN single point, in our DFT code, 2 runs (81 atoms): 11 to 17 s each on 16 vCPUs (AMD EPYC).", "r²SCAN single point, at the higher cutoff and on the finer mesh, in our DFT code, 2 runs (251 atoms): 58 to 59 s each on 16 vCPUs (AMD EPYC).", "relaxations in r²SCAN and then in HSE06, in our DFT code (81 atoms): 52 s on 16 vCPUs (AMD EPYC).", "elastic bands in r²SCAN and then in HSE06, with their ends' relaxations, in our DFT code (81 atoms): 353 s on 16 vCPUs (AMD EPYC).", "HSE06 single point, in our DFT code (81 atoms): 44 s on 16 vCPUs (AMD EPYC).", "r²SCAN single points that test a closed shell against spin-polarised states, in our DFT code, 3 runs (81 to 251 atoms): 38 to 108 s each on 16 vCPUs (AMD EPYC)."]}